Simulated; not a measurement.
{"formula": "YPd2O4", "space_group": "I4_1/a", "property": "relaxed structure and formation energy", "method": {"name": "r²SCAN", "program": "dft", "known_error": "On oxides and halides in our tests, it missed measured formation enthalpies by 0.07 eV per atom and volumes by 1% on average. Its competing phases and elements may have used any of our builds. Put on one zero, their energies agreed within 0.13 meV per atom in nine of ten, but about one magnetic run in fifty ended in another state."}, "notes": ["A learned potential took the relaxation's first steps, and DFT finished it. No distortion of lower symmetry was looked for, except any that an order of spins or orbitals brings, so the crystal may be unstable against one.", "The hull is built from a list of measured and predicted phases of these elements, in the same method. Most of those were relaxed by a learned potential and then loosely by DFT, which in a few left the potential's cell as it was.", "In our tests the cohesive energies of 22 transition metals missed by 0.4 eV per atom on average, and a compound carries its elements' errors in proportion.", "The states at the Fermi level are averaged over about 0.1 eV.", "The formation energy is relative to hcp Y (ferromagnetic in r²SCAN, unlike the real metal; the moments lower that metal by about 40 meV per Y atom), fcc Pd (ferromagnetic in r²SCAN, unlike the real metal; the moments lower that metal by about 10 meV per Pd atom) and O₂ molecules.", "Our list of phases has no other structure of this formula, so none was compared."], "caution": "Some of these results are doubtful; see the notes after them.", "values": {"formation_energy_eV_per_atom": -1.806, "energy_above_hull_meV_per_atom": 0, "cohesive_energy_eV_per_atom": 5.19, "band_gap_eV": 0.0, "states_at_fermi_level_per_eV_per_atom": 0.34, "unenhanced_sommerfeld_coefficient_mJ_per_K2_per_mol_of_atoms": 0.81, "density_g_per_cm3": 7.35, "volume_Å3_per_atom": 11.8, "magnetic_order": "none", "list_of_orders": [{"order": "parallel spins", "energy_meV_per_magnetic_atom": -0.8}, {"order": "no moments", "energy_meV_per_magnetic_atom": 0}], "dimensions_of_bonding": 3, "is_polar": false, "nearest_neighbours_Å": {"Pd–O": 2.0, "Y–O": 2.32}, "neighbours": {"Y": "8 O (4 at 2.32 and 4 at 2.43 Å) [distorted YO₈ triangular dodecahedron]", "Pd": "4 O (2 at 2.00 and 2 at 2.01 Å) and 2 Pd at 2.87 Å [PdO₄ square, angles 83 to 97°]", "O": "2 Pd at 2.00 and 2.01 Å (107° apart) and 2 Y at 2.32 and 2.43 Å"}, "shortest_distances_of_other_pairs_Å": {"Y–Pd": 3.45, "Y–Y": 3.81}, "lowest_mixture_of_other_formulas": [{"formula": "PdO", "space_group": "P4_2/mmc", "share_of_atoms": 0.429, "formation_energy_eV_per_atom": -0.586, "structure_is_from": "the Materials Project"}, {"formula": "Y2Pd2O7", "space_group": "Fd-3m", "share_of_atoms": 0.393, "formation_energy_eV_per_atom": -2.147, "structure_is_from": "Alexandria"}, {"formula": "Y2O3", "space_group": "Ia-3", "share_of_atoms": 0.179, "formation_energy_eV_per_atom": -3.871, "structure_is_from": "the Materials Project"}], "energy_above_that_mixture_meV_per_atom": -20}, "structure": {"origin_choice": 2, "cell": {"a": 5.746, "c": 10.009}, "sites": [["Y", "4a", 0, 0.25, 0.125], ["Pd", "8d", 0, 0, 0.5], ["O", "16f", 0.1557, 0.0596, 0.3229]], "relaxed_in": "r²SCAN", "before_relaxation": {"source": "a calculated one from the Materials Project", "space_group": "I4_1/a", "origin_choice": 2, "cell": {"a": 5.746, "c": 10.007}, "sites": [["Y", "4a", 0, 0.25, 0.125], ["Pd", "8d", 0, 0, 0.5], ["O", "16f", 0.1559, 0.0602, 0.3228]]}}, "notes_on_the_results": {"notes": ["Through its 8 O, Y shares edges with 4 Y and 4 Pd, and corners with 8 Pd. Through its 4 O, Pd shares edges with 2 Y, and corners with 4 Y and 4 Pd (Pd–O–Pd 107°).", "The relaxed crystal is itself among the listed phases, one from the Materials Project, and the Materials Project or the COD lists a sample in its space group.", "This is the lowest state found from seven collinear starts. The list's distances and energies, per Pd, are from rougher runs with fewer k-points, on the structure relaxed from parallel spins. The differences below zero are too small for those runs to tell, and the lowest had no final run."]}, "run_times": {"relaxation_and_ground_state": ["r²SCAN single point, 6 runs (14 atoms): from 9 s (5×5×5 k-mesh, light settings) to 13 s (5×5×5 k-mesh, spin-polarised, light settings) on 4 vCPUs, summing to 64 s.", "r²SCAN single point, 6 runs: from 7 s (14 atoms, 5×5×5 k-mesh, spin-polarised, light settings) to 23 s (28 atoms, 64 k-points, spin-polarised, light settings) on 16 vCPUs (AMD EPYC), summing to 84 s.", "r²SCAN relaxation, 2 runs (14 atoms, 245 k-points, spin-polarised, 5 steps): 13 to 16 s each on 16 vCPUs (AMD EPYC).", "r²SCAN single point with band energies (14 atoms, 256 k-points, bands at 242 k-points): 14 s on 16 vCPUs (AMD EPYC).", "Together these used 38 vCPU-minutes."]}}